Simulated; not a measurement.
{"material": "amorphous Ta₂O₅", "defect": "Se in place of Ta", "method": "These results are calculated by density functional theory, in the hybrid HSE06 unless a key names another functional. The film is modelled by 6 periodic cells, with no surface, which were chosen from 8 for a low energy and a wide gap. First the learned potential PET-MAD-S 1.6 quenched them from the melt at about 70 K/ps, with springs to keep hot anions from pairing. r²SCAN then aged each by keeping whichever of over 100 local disturbances lowered it, and r²SCAN+rVV10 relaxed it to zero stress. Plain r²SCAN then relaxed its atoms once more. Each site is a random Ta atom of a cell. The film only relaxes about the defect, and isn't melted or annealed with it, so an impurity that was there during growth may be bonded otherwise. Our plane-wave PAW DFT code relaxed each charge at fixed volume and spin, first in r²SCAN (500 eV) from distorted starts and from the neighbouring charges' structures, and then in HSE06 (450 eV) from the best of those, at Γ. Spin–orbit coupling and zero-point motion are left out. Charged cells have Kumagai and Oba's correction, and vertical levels that of Gake et al., both in our own code, with the film's dielectric constants from perturbation theory in r²SCAN, at Γ in one to three of its cells.", "known_error": "In our tests, mostly on vacancies, H and main-group guests in oxides and nitrides, a site's thermodynamic level in HSE06 moved by 0.05 eV in VASP at the same structures (root mean square), by 0.2 in a cell four times as large, and by 0.2 with 60% more starts, which moved a mean of six sites by 0.1. Most hardly moved, and a few by 1 eV or more. Those starts moved HSE06's vertical levels by 0.4 eV, and formation energies in both HSE06 and r²SCAN by 0.2, apart from two sites in Si₃N₄. Where we compared them, HSE06's gaps of such cells lay from about 1.5 eV under measured ones (SiO₂ and AlN) to about 1 over (Nb₂O₅), so whether a level near an edge is in a real film's gap isn't settled.", "check_against_measurements": "In HSE06, eleven vertical levels in amorphous oxides were 0.9 eV from measured absorption, photoemission and detrapping energies (root mean square), which misses our bar of 0.6, though an absorption also has the attraction that these leave out. The error in a change was 1.2 eV, against 2.1 for predicting none. HSE06's thermodynamic levels in two silicate glasses failed against redox potentials in melts: under 80% of pairs were in order, and changes were worse than predicting none. A melt compensates each charge and these cells don't, and the errors follow the defect's charge, by about 1 eV for each unit.", "definitions": "A level is the Fermi level at which two relaxed charges are equal in energy, whatever barrier lies between them. A vertical level keeps the atoms of its first charge, and has no attraction between electron and hole. Each method's edges are its own highest filled and lowest empty levels of the same cell with nothing added. They can be tail states, and they and the film's own traps can lie on the miscoordinated atoms that a fast quench leaves. U is the level at which a charge gains an electron less that at which it loses one. It is given only at sites where every carrier is on or beside the defect, and the spin on the Se changes in both steps with no bond between anions made or broken, so its mean needn't be the difference of the mean levels. A carrier counts as spread if under about half of it lies in a sphere of 15 atoms' volume. So small a cell can't hold a shallow, hydrogen-like state. A state with no unpaired electron is spin-restricted. Each method has its own state of each charge, which is the lowest that it found, except that one with a spread carrier has to be 0.7 eV lower to count, and one with a carrier trapped elsewhere 0.5 eV. Charges that weren't tried can be lower, as the film itself can trap further carriers. A bond is any contact within 0.45 Å of the covalent radii's sum that no third atom bridges at over 80°. Formation energies have the Fermi level at the method's own valence edge, and exchange atoms with trigonal Se and bcc Ta. They leave out what the glass itself gained, where undoing the defect shows a gain. If the Se held all the change, its formal valence would be the charge plus 5.", "charges_tried": ["+1", "0", "−1"], "sites": 6, "levels": [{"charges": "+1/0", "above_valence_edge_in_hse06_ev": {"mean": 2.84, "standard_deviation": 0.47, "sites": 6}, "below_conduction_edge_in_hse06_ev": {"mean": 2.04, "standard_deviation": 0.44, "sites": 6}, "above_valence_edge_by_site_in_hse06_ev": [3.05, 2.23, 2.36, 2.99, 2.95, 3.47], "above_valence_edge_in_r2scan_ev": {"mean": 1.83, "standard_deviation": 0.42, "sites": 6}, "notes_on_hse06": ["At 2 of the 6 sites the spin changes on the atoms beside the Se, and hardly on the Se itself."]}, {"charges": "0/−1", "above_valence_edge_in_hse06_ev": {"mean": 1.38, "standard_deviation": 0.27, "sites": 6}, "below_conduction_edge_in_hse06_ev": {"mean": 3.51, "standard_deviation": 0.33, "sites": 6}, "above_valence_edge_by_site_in_hse06_ev": [1.75, 1.27, 1.49, 1.08, 1.12, 1.57], "above_valence_edge_in_r2scan_ev": {"mean": 0.7, "standard_deviation": 0.25, "sites": 6}, "notes_on_hse06": ["At 2 of the 6 sites the spin changes on the atoms beside the Se, and hardly on the Se itself."]}, {"charges": "+1/−1", "above_valence_edge_in_hse06_ev": {"mean": 2.11, "standard_deviation": 0.29, "sites": 6}, "below_conduction_edge_in_hse06_ev": {"mean": 2.77, "standard_deviation": 0.3, "sites": 6}, "above_valence_edge_by_site_in_hse06_ev": [2.4, 1.75, 1.92, 2.03, 2.04, 2.52], "above_valence_edge_in_r2scan_ev": {"mean": 1.27, "standard_deviation": 0.26, "sites": 6}}], "vertical_levels": [{"from_charge": "+1", "to_charge": "0", "above_valence_edge_in_hse06_ev": {"mean": 4.43, "sites": 1}, "below_conduction_edge_in_hse06_ev": {"mean": 0.36, "sites": 1}, "above_valence_edge_by_site_in_hse06_ev": [null, null, 4.43, null, null, null], "notes_on_hse06": ["At 5 of the 6 sites there is no value, as a carrier lay away from the defect, the orbital nearest the gap wasn't the defect's, the changed state wasn't found on it, or a calculation failed. The mean leaves such sites out."]}, {"from_charge": "0", "to_charge": "+1", "above_valence_edge_in_hse06_ev": {"mean": 0.44, "standard_deviation": 0.46, "sites": 5}, "below_conduction_edge_in_hse06_ev": {"mean": 4.46, "standard_deviation": 0.53, "sites": 5}, "above_valence_edge_by_site_in_hse06_ev": [0.88, 0.31, null, -0.24, 0.41, 0.85], "notes_on_hse06": ["At 1 of the 6 sites there is no value, as a carrier lay away from the defect, the orbital nearest the gap wasn't the defect's, the changed state wasn't found on it, or a calculation failed. The mean leaves such sites out.", "At 1 of the 6 sites it lies within the valence band."]}, {"from_charge": "0", "to_charge": "−1", "above_valence_edge_in_hse06_ev": {"mean": 3.04, "standard_deviation": 0.41, "sites": 6}, "below_conduction_edge_in_hse06_ev": {"mean": 1.85, "standard_deviation": 0.46, "sites": 6}, "above_valence_edge_by_site_in_hse06_ev": [3.37, 2.62, 3.04, 2.5, 3.11, 3.57]}, {"from_charge": "−1", "to_charge": "0", "above_valence_edge_in_hse06_ev": {"mean": 0.3, "standard_deviation": 0.19, "sites": 4}, "below_conduction_edge_in_hse06_ev": {"mean": 4.58, "standard_deviation": 0.28, "sites": 4}, "above_valence_edge_by_site_in_hse06_ev": [0.54, 0.23, 0.36, 0.1, null, null], "notes_on_hse06": ["At 2 of the 6 sites there is no value, as a carrier lay away from the defect, the orbital nearest the gap wasn't the defect's, the changed state wasn't found on it, or a calculation failed. The mean leaves such sites out."]}], "u_by_charge_in_hse06_ev": {"0": {"mean": -1.5, "standard_deviation": 0.45, "sites": 4}}, "states_in_hse06": [{"charge": "+1", "sites_where_it_is_the_lowest_of_the_charges_tried_somewhere_in_the_gap": 6, "sites_by_unpaired_electrons": {"0": 6}, "bonds_of_the_added_Se": {"O": {"mean_number": 4.2, "mean_length_angstrom": 1.66}}, "formation_energy_in_r2scan_ev": {"mean": 7.87, "standard_deviation": 0.58, "sites": 6}}, {"charge": "0", "sites_by_where_its_carriers_lie": {"on or beside the defect": 6}, "sites_where_it_is_the_lowest_of_the_charges_tried_somewhere_in_the_gap": 0, "sites_by_unpaired_electrons": {"1": 6}, "sites_by_element_with_most_spin": {"O": 6}, "spin_on_the_added_Se_where_the_state_has_unpaired_electrons": {"mean": 0.19, "standard_deviation": 0.09, "sites": 6}, "bonds_of_the_added_Se": {"O": {"mean_number": 4.0, "mean_length_angstrom": 1.8}}, "formation_energy_in_r2scan_ev": {"mean": 9.71, "standard_deviation": 0.29, "sites": 6}}, {"charge": "−1", "sites_by_where_its_carriers_lie": {"on or beside the defect": 6}, "sites_where_it_is_the_lowest_of_the_charges_tried_somewhere_in_the_gap": 6, "sites_by_unpaired_electrons": {"0": 6}, "bonds_of_the_added_Se": {"O": {"mean_number": 3.0, "mean_length_angstrom": 1.71}}, "formation_energy_in_r2scan_ev": {"mean": 10.41, "standard_deviation": 0.46, "sites": 6}}], "film": {"cells": 6, "atoms_in_a_cell": {"O": 75, "Ta": 30}, "atoms_of_all_its_cells_by_number_of_bonds_in_r2scan": {"O": {"2": 305, "3": 144, "4": 1}, "Ta": {"4": 2, "5": 50, "6": 109, "7": 18, "8": 1}}, "density_in_r2scan_rvv10_g_per_cm3": 7.66, "static_dielectric_constant_in_r2scan": 22.49, "electronic_dielectric_constant_in_r2scan": 4.44, "gap_in_hse06_ev": 4.88, "gap_in_r2scan_ev": 3.78, "cells_found_to_trap_one_hole_stably_with_nothing_added_in_hse06": "6 of 6", "level_of_that_hole_above_valence_edge_in_hse06_ev": {"mean": 1.01, "standard_deviation": 0.08, "sites": 6}, "cells_found_to_trap_one_electron_stably_with_nothing_added_in_hse06": "6 of 6", "level_of_that_electron_above_valence_edge_in_hse06_ev": {"mean": 4.6, "standard_deviation": 0.14, "sites": 6}}, "run_times": ["a batch of r²SCAN relaxations in our DFT code, 86 runs (105 atoms): 13 to 647 s each on 16 vCPUs (AMD EPYC, Intel Xeon).", "a batch of HSE06 relaxations in our DFT code, 30 runs (105 atoms): 47 to 402 s each on 16 vCPUs (AMD EPYC).", "a batch of HSE06 single points in our DFT code, 6 runs (105 atoms): 90 to 272 s each on 16 vCPUs (AMD EPYC)."]}